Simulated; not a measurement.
{"formula": "Sr7CaPd2O12", "space_group": "R32", "property": "spin–orbit splittings at the band edges", "method": {"name": "r²SCAN with spin–orbit coupling", "program": "dft", "known_error": "In our tests on 11 semiconductors with no atom heavier than tellurium, r²SCAN's split-off energies were typically 5% under the measured ones (in Carrier and Wei, arXiv:cond-mat/0403409), while its gaps are usually too narrow, and its spin splittings have had only one test against measurement (Sakano et al., arXiv:1205.3005)."}, "notes": ["The bands, and so the gap, were made self-consistent with spin–orbit coupling, with no atom moved.", "The remaining notes are on the crystal's structure and ground state.", "In our tests on compounds of Rh, Ir, Pd, Pt or Au with oxygen or a halogen, the gap in r²SCAN was typically 30 to 50% narrower than HSE06's, which may itself be too wide."], "values": {"r²SCAN_gap_without_the_coupling_eV": 2.11, "r²SCAN_gap_with_the_coupling_eV": 2.11, "valence_top_at": "Γ", "conduction_bottom_at": "Γ", "valence_spin_splitting_meV": 0, "valence_spin_splitting_coefficient_α_eV_Å": "under 0.05", "conduction_spin_splitting_meV": 0, "conduction_spin_splitting_coefficient_α_eV_Å": "under 0.05"}, "structure": {"cell": {"a": 9.721, "c": 11.686}, "sites": [["Sr", "3a", 0, 0, 0], ["Sr", "9d", 0.3686, 0, 0], ["Sr", "9e", 0.6336, 0, 0.5], ["Ca", "3b", 0, 0, 0.5], ["Pd", "6c", 0, 0, 0.2536], ["O", "18f", 0.0255, 0.1833, 0.1518], ["O", "18f", 0.0254, 0.8445, 0.643]], "relaxed_in": "r²SCAN", "starting_structure": "a guess, made by putting other elements into another crystal's structure, and relaxing or resizing it with learned potentials"}, "ground_state": {"method": "r²SCAN", "program": "dft", "energy_above_hull_meV_per_atom": 0, "magnetic_order": "none"}, "notes_on_the_results": {"notes": ["Without the coupling, neither edge is a threefold level that lies clear of the other bands, so no split-off energy is given.", "Spins at the valence edge: the band's two branches lie within 1 meV of each other. Near Γ they have no splitting that is linear in k, or one with a coefficient under 0.05 eV Å. The fit gives about 0.005, which is too small to be resolved here.", "Spins at the conduction edge: the band's two branches lie within 1 meV of each other. Near Γ they have no splitting that is linear in k, or one with a coefficient under 0.05 eV Å. The fit gives about 0.018, which is too small to be resolved here."]}, "run_times": {"this_property": ["r²SCAN+SOC single point with band energies (22 atoms, 32 k-points, with a search for the band edges over many further k-points): 57 s on 16 vCPUs (AMD EPYC)."]}}